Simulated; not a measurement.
{"material": "amorphous Fe₄₈Co₂₂Si₁₉P₁₁", "nominal_atomic_percent": {"Co": 22.0, "Fe": 48.0, "P": 11.0, "Si": 19.0}, "how_its_cells_were_made": "The learned potential PET-OMat-S 1.0 cooled 4 melts of about 100 atoms (starting temperature 1700 to 1800 K) at 19 to 55 K/ps, with its pressure corrected to DFT's, to 45% of their starting temperature, and then to 300 K in a few ps. VASP, in r²SCAN at one k-point, with collinear spin from a ferromagnetic start, then relaxed each glass's atoms and volume at 0 K. So fast a quench leaves more disorder than a real glass has, and the composition may really crystallise or unmix.", "cell": "Number 3 of 4. One cell's values scatter about the glass's.", "atoms_in_the_cell": {"Co": 21, "Fe": 47, "P": 11, "Si": 19}, "structure": {"method": "A learned potential's quench, relaxed in r²SCAN by VASP.", "cubic_cell_side_angstrom": 10.394, "positions_angstrom": {"Co": [[9.33, 2.89, 7.98], [4.21, 0.02, 2.46], [0.47, 3.32, 3.01], [8.81, 3.97, 1.53], [0.33, 0.1, 5.4], [0.43, 7.18, 8.15], [7.75, 10.31, 9.41], [4.7, 4.86, 2.27], [8.39, 10.24, 4.31], [0.21, 0.3, 2.76], [3.96, 1.39, 4.53], [0.85, 8.13, 2.05], [3.05, 8.09, 8.07], [7.02, 1.86, 7.62], [0.32, 6.67, 5.59], [0.79, 1.15, 7.55], [8.18, 6.32, 0.88], [2.91, 3.53, 3.38], [1.48, 8.71, 9.93], [10.2, 2.66, 5.63], [1.34, 0.98, 10.35]], "Fe": [[8.6, 2.4, 3.42], [3.37, 4.16, 8.58], [6.27, 1.07, 3.39], [5.06, 8.45, 6.72], [6.03, 0.47, 0.64], [8.42, 7.71, 8.92], [3.12, 7.77, 5.39], [8.08, 4.29, 6.53], [4.33, 6.01, 6.42], [6.23, 2.87, 5.33], [3.28, 7.53, 0.3], [8.94, 0.48, 6.97], [3.16, 10.27, 6.27], [9.9, 6.09, 2.88], [6.25, 0.25, 5.78], [5.67, 6.7, 1.13], [2.14, 5.81, 2.0], [7.19, 4.69, 3.26], [6.8, 6.78, 7.07], [3.66, 3.66, 5.9], [7.96, 2.17, 10.2], [6.4, 4.32, 0.39], [1.54, 4.58, 5.04], [8.87, 8.45, 2.34], [0.96, 3.29, 9.26], [5.18, 0.07, 8.23], [0.31, 4.75, 7.3], [2.31, 3.75, 0.95], [3.71, 10.31, 10.12], [6.45, 9.05, 2.85], [5.66, 4.23, 7.61], [4.5, 6.31, 8.77], [1.72, 5.85, 9.66], [2.19, 9.7, 3.99], [8.12, 0.39, 1.84], [9.39, 5.19, 9.4], [5.69, 8.38, 9.26], [3.65, 7.8, 2.79], [3.09, 1.74, 8.18], [10.1, 9.4, 8.44], [4.69, 2.37, 1.6], [2.34, 1.56, 2.16], [5.56, 6.98, 4.26], [9.91, 9.79, 0.56], [5.49, 2.28, 9.42], [8.22, 6.41, 4.87], [9.12, 8.47, 6.37]], "P": [[5.01, 3.21, 3.68], [2.2, 10.12, 8.41], [3.29, 2.19, 10.26], [7.49, 3.74, 8.8], [1.67, 3.03, 6.93], [8.1, 1.82, 5.51], [7.34, 6.91, 2.81], [6.99, 2.53, 1.7], [9.05, 6.32, 7.11], [0.33, 4.77, 0.98], [3.85, 5.3, 0.33]], "Si": [[10.14, 8.63, 4.21], [10.16, 7.31, 0.17], [6.8, 6.18, 9.41], [2.25, 9.67, 1.49], [9.5, 4.49, 4.54], [1.59, 7.04, 3.83], [7.46, 8.66, 0.53], [1.62, 1.79, 4.46], [6.18, 5.09, 5.42], [4.97, 8.86, 1.06], [10.01, 1.97, 1.25], [1.18, 8.68, 6.43], [3.61, 5.65, 4.13], [4.84, 1.88, 6.79], [7.07, 8.52, 5.16], [4.64, 9.42, 4.47], [9.71, 1.16, 9.27], [2.19, 6.09, 7.16], [7.21, 9.25, 7.54]]}}, "density": {"method": "The volume that VASP's r²SCAN gave after the learned potential's quench.", "known_error": "Against 31 measured amorphous metals it was 3% high on average, and its root-mean-square error in a change was 9%.", "g_per_cm3": 7.01}}